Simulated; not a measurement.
{"series": "The ions of ZrCl₄₋ₙ(OtBu)ₙ, in the gas", "what_changes": "the number of Cl ligands that OtBu replaces, n", "about": "These values are gathered from the members' own records, and the series may have further members that aren't given here. A pair of members is compared in the methods that have both. The methods disagree on it if two put it in opposite orders, each by more than any stated margin, and it's otherwise too close to tell if one is within that margin. Signs are counted likewise. A percentage is null where the mean size is within the margin. Agreement between methods doesn't show that they're right.", "quantities": [{"quantity": "the vertical ionisation energy, in eV", "methods_and_checks": ["Single points in PySCF, in a triple-zeta basis with diffuse functions (quadruple zeta for CCSD(T)), on ωB97X-D3(BJ) structures, with a shared spin–orbit shift and, unless the value is vertical, zero-point energy. A member may never have been made. The check that follows covers only the members that are marked as within it. On 24 measured vertical ionisation energies of transition metals' compounds (d⁰ and d¹⁰ halides and oxides, metallocenes and two carbonyls), ωB97M-V is off by a mean of 0.22 eV (2.3%), which passes the limit of 5% that was set beforehand, as do its trends."], "members": [{"member": "ZrCl4", "note": "It's within the check.", "ωB97M-V": 11.99, "PBE0-D3(BJ)": 11.48, "r²SCAN-D4": 11.17, "B2GP-PLYP-D3(BJ)": 11.8, "CCSD(T)": 12.01}, {"member": "ZrCl3(OtBu)", "ωB97M-V": 10.88, "PBE0-D3(BJ)": 10.45, "r²SCAN-D4": 10.09, "B2GP-PLYP-D3(BJ)": 10.99}, {"member": "Zr(OtBu)4", "ωB97M-V": 9.26, "PBE0-D3(BJ)": 8.59, "r²SCAN-D4": 8.09, "B2GP-PLYP-D3(BJ)": 9.03}], "agreement": {"margin": 0.05, "all methods": {"on_each_member's_sign": {"agree": 3, "disagree": 0}, "on_each_pair's_order": {"agree": 3, "disagree": 0}}, "PBE0-D3(BJ) against ωB97M-V": {"on_each_member's_sign": {"agree": 3, "disagree": 0}, "on_each_pair's_order": {"agree": 3, "disagree": 0}, "mean_difference": -0.537, "mean_absolute_difference_as_percent_of_the_mean_size": 5.0, "mean_absolute_difference_in_changes_between_members_as_percent_of_their_mean_size": 8.8}, "r²SCAN-D4 against ωB97M-V": {"on_each_member's_sign": {"agree": 3, "disagree": 0}, "on_each_pair's_order": {"agree": 3, "disagree": 0}, "mean_difference": -0.927, "mean_absolute_difference_as_percent_of_the_mean_size": 8.7, "mean_absolute_difference_in_changes_between_members_as_percent_of_their_mean_size": 13.9}, "B2GP-PLYP-D3(BJ) against ωB97M-V": {"on_each_member's_sign": {"agree": 3, "disagree": 0}, "on_each_pair's_order": {"agree": 3, "disagree": 0}, "mean_difference": -0.103, "mean_absolute_difference_as_percent_of_the_mean_size": 1.6, "mean_absolute_difference_in_changes_between_members_as_percent_of_their_mean_size": 12.5}}}, {"quantity": "the adiabatic ionisation energy, in eV", "methods_and_checks": ["Single points in PySCF, in a triple-zeta basis with diffuse functions (quadruple zeta for CCSD(T)), on ωB97X-D3(BJ) structures, with a shared spin–orbit shift and, unless the value is vertical, zero-point energy. A member may never have been made. Each ion has the lowest form that any start reached. Other isomers weren't searched for, and may lie lower. The check that follows covers only the members that are marked as within it. On 23 measured adiabatic ionisation energies of transition metals' compounds (small oxides, carbonyls, Cp compounds and three monofluorides), ωB97M-V is off by a mean of 0.22 eV (2.9%), which passes the limit of 5% that was set beforehand, as do its trends."], "members": [{"member": "ZrCl4", "ωB97M-V": 11.3, "PBE0-D3(BJ)": 11.11, "r²SCAN-D4": 11.08, "B2GP-PLYP-D3(BJ)": 11.29, "CCSD(T)": 11.4}, {"member": "ZrCl3(OtBu)", "ωB97M-V": 9.93, "PBE0-D3(BJ)": 9.75, "r²SCAN-D4": 9.59, "B2GP-PLYP-D3(BJ)": 9.96}, {"member": "Zr(OtBu)4", "ωB97M-V": 8.5, "PBE0-D3(BJ)": 8.31, "r²SCAN-D4": 8.14, "B2GP-PLYP-D3(BJ)": 8.54}], "agreement": {"margin": 0.05, "all methods": {"on_each_member's_sign": {"agree": 3, "disagree": 0}, "on_each_pair's_order": {"agree": 3, "disagree": 0}}, "PBE0-D3(BJ) against ωB97M-V": {"on_each_member's_sign": {"agree": 3, "disagree": 0}, "on_each_pair's_order": {"agree": 3, "disagree": 0}, "mean_difference": -0.187, "mean_absolute_difference_as_percent_of_the_mean_size": 1.9, "mean_absolute_difference_in_changes_between_members_as_percent_of_their_mean_size": 0.4}, "r²SCAN-D4 against ωB97M-V": {"on_each_member's_sign": {"agree": 3, "disagree": 0}, "on_each_pair's_order": {"agree": 3, "disagree": 0}, "mean_difference": -0.307, "mean_absolute_difference_as_percent_of_the_mean_size": 3.1, "mean_absolute_difference_in_changes_between_members_as_percent_of_their_mean_size": 5.0}, "B2GP-PLYP-D3(BJ) against ωB97M-V": {"on_each_member's_sign": {"agree": 3, "disagree": 0}, "on_each_pair's_order": {"agree": 3, "disagree": 0}, "mean_difference": 0.02, "mean_absolute_difference_as_percent_of_the_mean_size": 0.3, "mean_absolute_difference_in_changes_between_members_as_percent_of_their_mean_size": 1.8}}}, {"quantity": "the adiabatic electron affinity, in eV", "methods_and_checks": ["Single points in PySCF, in a triple-zeta basis with diffuse functions (quadruple zeta for CCSD(T)), on ωB97X-D3(BJ) structures, with a shared spin–orbit shift and, unless the value is vertical, zero-point energy. A member may never have been made. Each ion has the lowest form that any start reached. Other isomers weren't searched for, and may lie lower. The check that follows covers only the members that are marked as within it. On 36 measured adiabatic electron affinities of transition metals' compounds (mostly oxides and carbonyls, with only two halides), ωB97M-V is off by a mean of 0.20 eV (9.8%), which passes the limit of 12% that was set beforehand, as do its trends."], "members": [{"member": "ZrCl4", "ωB97M-V": 1.69, "PBE0-D3(BJ)": 1.58, "r²SCAN-D4": 1.51, "B2GP-PLYP-D3(BJ)": 1.53, "CCSD(T)": 1.57}, {"member": "ZrCl3(OtBu)", "ωB97M-V": 1.02, "PBE0-D3(BJ)": 0.93, "r²SCAN-D4": 0.92, "B2GP-PLYP-D3(BJ)": 0.85}, {"member": "Zr(OtBu)4", "note": "In ωB97M-V the anion lies above the neutral and a free electron, so it's at best metastable.", "ωB97M-V": -0.41, "PBE0-D3(BJ)": -0.49, "r²SCAN-D4": -0.32, "B2GP-PLYP-D3(BJ)": -0.56}], "agreement": {"margin": 0.05, "all methods": {"on_each_member's_sign": {"agree": 3, "disagree": 0}, "on_each_pair's_order": {"agree": 3, "disagree": 0}}, "PBE0-D3(BJ) against ωB97M-V": {"on_each_member's_sign": {"agree": 3, "disagree": 0}, "on_each_pair's_order": {"agree": 3, "disagree": 0}, "mean_difference": -0.0933, "mean_absolute_difference_as_percent_of_the_mean_size": 9.0, "mean_absolute_difference_in_changes_between_members_as_percent_of_their_mean_size": 1.4}, "r²SCAN-D4 against ωB97M-V": {"on_each_member's_sign": {"agree": 3, "disagree": 0}, "on_each_pair's_order": {"agree": 3, "disagree": 0}, "mean_difference": -0.0633, "mean_absolute_difference_as_percent_of_the_mean_size": 11.9, "mean_absolute_difference_in_changes_between_members_as_percent_of_their_mean_size": 12.9}, "B2GP-PLYP-D3(BJ) against ωB97M-V": {"on_each_member's_sign": {"agree": 3, "disagree": 0}, "on_each_pair's_order": {"agree": 3, "disagree": 0}, "mean_difference": -0.16, "mean_absolute_difference_as_percent_of_the_mean_size": 15.4, "mean_absolute_difference_in_changes_between_members_as_percent_of_their_mean_size": 1.0}}}, {"quantity": "the peak of the total cross section for ionisation by electrons, in Å²", "methods_and_checks": ["The binary-encounter-Bethe (BEB) model, on PySCF's Hartree–Fock orbitals with its threshold moved to DFT's ionisation energy, or on G₀W₀'s levels from ωB97X-D3(BJ). Both have core potentials beyond Ne. On 1 measured peak cross section of a transition metal's compound, BEB on Hartree–Fock's levels is off by 0.30 Å² (2.0%), but that is too few to judge."], "members": [{"member": "ZrCl4", "BEB on Hartree–Fock's levels": 15.4, "BEB on G₀W₀'s levels": 17.3}, {"member": "ZrCl3(OtBu)", "BEB on Hartree–Fock's levels": 23.9, "BEB on G₀W₀'s levels": 27.0}, {"member": "Zr(OtBu)4", "BEB on Hartree–Fock's levels": 51.5}], "agreement": {"BEB on G₀W₀'s levels against BEB on Hartree–Fock's levels": {"on_each_member's_sign": {"agree": 2, "disagree": 0}, "on_each_pair's_order": {"agree": 1, "disagree": 0}, "mean_difference": 2.5, "mean_absolute_difference_as_percent_of_the_mean_size": 12.7, "mean_absolute_difference_in_changes_between_members_as_percent_of_their_mean_size": 14.1}}}, {"quantity": "the mean static electronic polarisability, in Å³", "methods_and_checks": ["ωB97M-V without its VV10 term, in PySCF, with all electrons in x2c-TZVPPall and diffuse functions. The polarisability is the electronic part alone, from the dipole in small static fields. The check that follows covers only the members that are marked as within it. On 16 measured polarisabilities (of hydrides, halides, three metallocenes and OsO4), ωB97M-V is off by a mean of 0.31 Å³ (3.6%), which passes the limit of 6% that was set beforehand, as do its trends."], "members": [{"member": "ZrCl4", "ωB97M-V": 14.3}, {"member": "ZrCl3(OtBu)", "ωB97M-V": 20.4}, {"member": "Zr(OtBu)4", "ωB97M-V": 38.5}]}]}